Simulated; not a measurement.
{"material": "amorphous SiO₂/largely crystalline HfO₂ with an oxide layer of 50% Ce and 50% Li", "family": "dipole layers between amorphous silica and largely crystalline hafnia", "design": {"dopant": "Li", "codopant": "Ce", "share": 50}, "added_cations_1e14_per_cm2": {"Ce": 3.63, "Li": 3.63}, "method": "Learned potentials made this structure. NEP89 quenched the two films, and PET-MAD relaxed them, and then, with every mass set to 25 u, melted the middle of the stack at 5000 K, held it at 3200 K for 4.5 ps, cooled it to 1400 K in 9 ps and then to 100 K, and relaxed it. r²SCAN at 500 eV (PAW, Γ point, dipole correction) then relaxed it for up to 12 steps, towards 0.12 eV/Å. Atoms tagged 0 stayed where the potentials put them, and those tagged 2 moved as one body. The undoped stacks' and crystalline oxides' values were calculated beforehand in the DFT code, with the same PAW files. A threshold shift is the vacuum step of a blank, which is the same stack with a layer of HfO₂, less this stack's.", "check_against_measurements": "This method missed its check: for six elements, differences between mean shifts were 0.32 V off, where 0.25 was allowed and predicting no change gives 0.44. That supports a large change's direction, and not its size. The other quantities are unchecked. No measured shift was compared for Ce. No measured shift was compared for Li.", "limits": "There is no silicon channel, gate metal or fixed charge, and the layer was put at the interface by hand. The potentials have no explicit long-range electrostatics. PET-MAD's energies favour large dipoles more than r²SCAN's do, so it probably exaggerates differences between layers. The slab's free faces can set its gap. The melt's height is fixed by an assumed volume for each oxide, which the added thickness mostly repeats.", "note": "This is one small glass. Its step scatters from glass to glass by 0.6 to 1.2 V, depending on the layer, so only the mean of many is a prediction. A state's shares are as the DFT code divides it among the atoms, and another division would give other shares.", "zero_of_the_shifts": "The blank only adds HfO₂ to HfO₂, which should shift nothing, yet its vacuum step lies 0.26 ± 0.05 V from that of the stack with no layer, for an unknown cause. So the zero of these shifts is unsure by about that much, and those from the blank were mostly more negative than the measured ones.", "threshold_shift_of_all_cells_V": {"mean": -0.729, "standard_error": 0.064, "cells": 121, "mean_from_the_stack_with_no_layer": -0.467}, "r2SCAN": {"vacuum_step_hafnia_less_silica_eV": -0.019, "slab_gap_eV": 1.049, "highest_filled_state_shares": {"Si": 0.04, "O": 0.91, "Hf": 0.0, "Ce": 0.02, "Li": 0.02}, "lowest_empty_state_shares": {"Si": 0.0, "O": 0.03, "Hf": 0.0, "Ce": 0.97, "Li": 0.0}, "threshold_shift_V": -1.822, "largest_force_left_eV_per_angstrom": 0.119, "dopants": {"Ce": {"effective_coordination_number": 4.56, "oxygen_bond_angstrom": 2.205, "share_of_its_oxygens_on_Si": 0.76, "share_of_its_oxygens_on_Hf": 0.29}, "Li": {"effective_coordination_number": 2.5, "oxygen_bond_angstrom": 1.91, "share_of_its_oxygens_on_Si": 0.91, "share_of_its_oxygens_on_Hf": 0.27}}, "Si_O_Si_bridges": 38, "oxygens_on_one_Si": 20, "O_O_bonds": 0}, "structure_from_the_learned_potentials": {"cell_angstrom": [10.5, 10.5, 29.0], "elements": "Si O O O O Si Si O O O Si O Si O O Si Si O Si Si O O O O O O O Si O O Si O O O O O O O Si O Si Si O O Si O Si O O O O Si O O O O Si O O O Si O O Si O O Si O O Si Si Si O O O O Hf O O Hf Hf O O O O O Hf O O O O O Hf O O O Hf O O O O O O Hf O O Hf Hf Hf O O O O O Hf O O Hf Hf Hf O O Hf O O Hf O O O O Hf Hf O O Hf O Hf O Hf Hf O Hf Hf O Ce Ce Ce O Li O O O Li O Li O O O Li Ce O O", "tags": "111110100100100011010101010011010011110010011010100100100001111001011011112111211211121112121122212211112122121221111112222221212122112222122222111111111111111111", "positions_angstrom": [[7.175, 2.85, 9.788], [5.04, 7.463, 14.818], [0.538, 6.311, 13.64], [0.938, 7.777, 11.448], [9.343, 6.161, 11.069], [1.683, 9.349, 6.156], [0.274, 6.649, 10.502], [3.358, 4.165, 8.752], [4.925, 0.256, 5.913], [10.412, 9.094, 13.316], [9.61, 0.079, 6.34], [5.833, 0.377, 8.38], [2.202, 1.277, 11.11], [0.012, 7.313, 9.032], [5.95, 8.423, 5.584], [5.747, 9.278, 8.65], [8.018, 5.576, 10.278], [9.327, 0.981, 12.079], [7.364, 8.308, 6.428], [5.271, 9.043, 15.228], [2.105, 6.207, 7.999], [3.977, 4.174, 16.105], [8.967, 1.576, 6.162], [9.397, 2.884, 14.072], [4.511, 8.769, 7.705], [5.447, 8.601, 10.116], [7.072, 8.589, 8.011], [4.584, 9.181, 6.111], [0.355, 9.555, 15.904], [9.0, 0.376, 14.673], [1.116, 0.447, 8.461], [2.083, 8.114, 17.757], [8.209, 4.13, 6.852], [3.106, 8.949, 5.433], [7.137, 1.755, 13.516], [2.974, 0.435, 12.25], [6.621, 6.289, 10.673], [3.172, 5.689, 13.946], [8.014, 2.541, 7.084], [8.266, 6.064, 8.753], [8.883, 6.937, 16.146], [0.682, 6.831, 7.628], [0.907, 7.991, 6.549], [8.774, 8.089, 14.983], [4.657, 6.308, 13.745], [1.533, 2.036, 8.446], [9.683, 9.414, 14.774], [8.243, 2.182, 8.656], [1.413, 5.443, 10.344], [2.145, 10.183, 7.468], [6.48, 2.259, 6.676], [8.743, 1.495, 13.428], [10.131, 0.107, 7.898], [10.202, 5.732, 6.972], [6.536, 1.768, 10.823], [7.892, 6.78, 6.259], [8.597, 5.654, 7.203], [3.987, 2.076, 7.486], [8.492, 9.428, 6.021], [8.058, 4.002, 10.605], [5.127, 3.745, 15.035], [3.976, 6.336, 9.875], [6.07, 3.651, 9.0], [5.31, 1.259, 7.117], [0.48, 10.253, 5.462], [3.407, 1.887, 10.122], [3.064, 2.584, 8.684], [1.287, 0.222, 10.105], [4.795, 7.015, 12.273], [2.675, 5.5, 9.319], [5.198, 7.057, 10.72], [0.906, 7.774, 13.09], [3.902, 9.446, 16.099], [1.486, 1.61, 14.607], [2.007, 9.299, 21.753], [8.99, 10.419, 17.912], [7.105, 9.298, 18.007], [2.043, 0.162, 17.908], [9.006, 9.299, 21.752], [3.774, 9.315, 18.239], [1.968, 6.841, 19.436], [3.757, 8.973, 23.566], [4.994, 10.005, 13.919], [1.977, 2.954, 17.95], [0.291, 0.175, 19.779], [2.003, 1.326, 21.552], [0.278, 4.085, 18.251], [0.362, 5.399, 19.91], [3.712, 5.406, 19.847], [5.506, 4.048, 21.752], [7.314, 0.216, 19.891], [9.007, 4.051, 21.755], [5.532, 6.675, 19.451], [5.608, 5.099, 18.036], [3.756, 1.28, 23.506], [0.255, 6.532, 23.517], [3.758, 10.412, 22.035], [4.545, 2.577, 14.052], [7.256, 6.531, 23.512], [2.007, 4.051, 21.75], [8.515, 7.746, 17.54], [5.462, 0.131, 18.03], [3.703, 0.172, 19.915], [5.593, 1.424, 19.495], [0.259, 3.721, 23.565], [7.237, 7.986, 19.651], [5.506, 7.827, 23.142], [0.255, 10.414, 22.036], [7.389, 4.206, 17.531], [7.255, 3.721, 23.567], [0.173, 2.67, 19.684], [0.255, 8.975, 23.565], [9.004, 1.327, 21.555], [4.014, 2.649, 19.304], [3.661, 4.215, 18.093], [7.13, 2.636, 18.923], [9.283, 2.77, 17.524], [8.99, 1.474, 19.251], [8.877, 6.752, 19.471], [9.006, 7.827, 23.143], [9.007, 6.578, 21.558], [3.758, 6.531, 23.514], [5.506, 2.576, 23.141], [5.504, 1.326, 21.556], [0.256, 1.281, 23.508], [2.017, 1.528, 19.406], [7.254, 8.972, 23.566], [3.696, 7.919, 19.75], [5.504, 6.574, 21.558], [10.485, 6.698, 16.359], [9.006, 2.576, 23.141], [2.005, 7.828, 23.146], [9.045, 5.222, 18.171], [7.245, 5.467, 19.963], [0.257, 5.166, 22.043], [5.507, 9.298, 21.75], [3.757, 5.165, 22.041], [7.257, 1.28, 23.513], [0.393, 9.435, 18.013], [7.257, 5.163, 22.04], [2.005, 6.578, 21.561], [2.006, 2.576, 23.138], [7.258, 10.414, 22.039], [3.756, 3.722, 23.566], [1.894, 6.35, 15.627], [2.517, 10.427, 14.524], [5.4, 1.243, 12.54], [7.998, 5.616, 15.905], [5.108, 4.408, 7.86], [6.627, 9.327, 16.02], [2.022, 5.482, 17.874], [6.494, 3.395, 15.887], [10.245, 10.106, 11.491], [1.021, 4.304, 15.535], [9.727, 1.872, 15.859], [5.628, 5.003, 14.035], [0.131, 7.935, 19.39], [5.397, 8.024, 17.938], [7.78, 4.291, 14.527], [0.986, 3.607, 13.628], [2.207, 8.261, 13.936], [1.428, 2.532, 11.762]]}, "structure_after_r2SCAN": {"cell_angstrom": [10.5, 10.5, 29.0], "elements": "Si O O O O Si Si O O O Si O Si O O Si Si O Si Si O O O O O O O Si O O Si O O O O O O O Si O Si Si O O Si O Si O O O O Si O O O O Si O O O Si O O Si O O Si O O Si Si Si O O O O Hf O O Hf Hf O O O O O Hf O O O O O Hf O O O Hf O O O O O O Hf O O Hf Hf Hf O O O O O Hf O O Hf Hf Hf O O Hf O O Hf O O O O Hf Hf O O Hf O Hf O Hf Hf O Hf Hf O Ce Ce Ce O Li O O O Li O Li O O O Li Ce O O", "tags": "111110100100100011010101010011010011110010011010100100100001111001011011112111211211121112121122212211112122121221111112222221212122112222122222111111111111111111", "positions_angstrom": [[7.182, 2.891, 9.756], [4.935, 7.396, 14.761], [0.5, 6.462, 13.543], [1.026, 7.799, 11.332], [9.35, 6.186, 11.068], [1.683, 9.349, 6.156], [0.286, 6.642, 10.487], [3.358, 4.165, 8.752], [4.925, 0.256, 5.913], [10.392, 9.208, 13.061], [9.61, 0.079, 6.34], [5.833, 0.377, 8.38], [2.142, 1.332, 11.104], [0.012, 7.313, 9.032], [5.95, 8.423, 5.584], [5.747, 9.278, 8.65], [8.018, 5.595, 10.28], [9.212, 1.073, 11.814], [7.364, 8.308, 6.428], [5.254, 9.007, 15.007], [2.105, 6.207, 7.999], [3.954, 4.11, 15.889], [8.967, 1.576, 6.162], [9.369, 2.981, 13.832], [4.511, 8.769, 7.705], [5.444, 8.618, 10.114], [7.072, 8.589, 8.011], [4.584, 9.181, 6.111], [0.337, 9.686, 15.617], [8.944, 0.476, 14.406], [1.116, 0.447, 8.461], [2.079, 8.199, 17.46], [8.209, 4.13, 6.852], [3.106, 8.949, 5.433], [7.089, 1.9, 13.316], [2.874, 0.48, 12.26], [6.627, 6.317, 10.676], [3.062, 5.696, 13.825], [8.014, 2.541, 7.084], [8.266, 6.064, 8.753], [8.84, 7.041, 15.874], [0.682, 6.831, 7.628], [0.907, 7.991, 6.549], [8.748, 8.202, 14.715], [4.573, 6.264, 13.644], [1.533, 2.036, 8.446], [9.646, 9.528, 14.507], [8.243, 2.182, 8.656], [1.407, 5.421, 10.334], [2.145, 10.183, 7.468], [6.48, 2.259, 6.676], [8.684, 1.612, 13.176], [10.131, 0.107, 7.898], [10.202, 5.732, 6.972], [6.49, 1.774, 10.699], [7.892, 6.78, 6.259], [8.597, 5.654, 7.203], [3.987, 2.076, 7.486], [8.492, 9.428, 6.021], [8.057, 4.019, 10.612], [5.117, 3.674, 14.861], [3.979, 6.347, 9.84], [6.108, 3.73, 8.961], [5.31, 1.259, 7.117], [0.48, 10.253, 5.462], [3.394, 1.879, 10.125], [3.064, 2.584, 8.684], [1.262, 0.242, 10.104], [4.742, 7.035, 12.221], [2.675, 5.5, 9.319], [5.194, 7.065, 10.69], [0.914, 7.897, 12.954], [3.91, 9.524, 15.856], [1.37, 1.766, 14.548], [2.005, 9.363, 21.451], [8.991, 10.504, 17.609], [7.085, 9.379, 17.762], [2.038, 0.247, 17.575], [9.004, 9.363, 21.45], [3.769, 9.399, 18.001], [1.948, 6.908, 19.168], [3.755, 9.037, 23.264], [5.043, 9.878, 13.638], [1.991, 3.034, 17.676], [0.3, 0.235, 19.475], [2.001, 1.39, 21.25], [0.276, 4.158, 17.862], [0.37, 5.464, 19.586], [3.712, 5.483, 19.578], [5.504, 4.112, 21.45], [7.305, 0.281, 19.582], [9.005, 4.115, 21.453], [5.519, 6.752, 19.167], [5.576, 5.205, 17.74], [3.754, 1.344, 23.204], [0.253, 6.596, 23.215], [3.756, 10.476, 21.733], [4.508, 2.452, 13.96], [7.254, 6.595, 23.209], [2.005, 4.115, 21.448], [8.434, 7.817, 17.271], [5.445, 0.219, 17.74], [3.689, 0.246, 19.62], [5.59, 1.504, 19.212], [0.257, 3.785, 23.263], [7.228, 8.057, 19.396], [5.504, 7.891, 22.84], [0.253, 10.478, 21.734], [7.382, 4.304, 17.329], [7.253, 3.785, 23.265], [0.164, 2.73, 19.337], [0.253, 9.039, 23.263], [9.002, 1.391, 21.253], [4.005, 2.717, 19.047], [3.664, 4.28, 17.852], [7.124, 2.721, 18.677], [9.234, 2.855, 17.235], [8.98, 1.562, 18.956], [8.875, 6.823, 19.18], [9.004, 7.891, 22.841], [9.005, 6.642, 21.256], [3.756, 6.595, 23.212], [5.504, 2.64, 22.839], [5.502, 1.39, 21.254], [0.254, 1.345, 23.206], [2.003, 1.608, 19.108], [7.252, 9.036, 23.264], [3.671, 7.997, 19.479], [5.502, 6.638, 21.256], [10.449, 6.92, 16.175], [9.004, 2.64, 22.839], [2.003, 7.892, 22.844], [9.06, 5.321, 17.851], [7.25, 5.507, 19.617], [0.255, 5.23, 21.741], [5.505, 9.362, 21.448], [3.755, 5.229, 21.739], [7.255, 1.344, 23.211], [0.372, 9.519, 17.745], [7.255, 5.227, 21.738], [2.003, 6.642, 21.259], [2.004, 2.64, 22.836], [7.256, 10.478, 21.737], [3.754, 3.786, 23.264], [1.868, 6.581, 15.506], [2.477, 10.589, 14.504], [5.376, 1.171, 12.397], [7.997, 5.705, 15.596], [5.083, 4.31, 7.756], [6.612, 9.344, 15.763], [2.066, 5.583, 17.592], [6.507, 3.423, 15.691], [10.155, 10.19, 11.307], [0.825, 4.448, 15.547], [9.591, 1.886, 15.649], [5.525, 4.935, 13.822], [0.114, 8.014, 19.092], [5.378, 8.12, 17.686], [7.756, 4.302, 14.314], [0.96, 3.732, 13.623], [2.18, 8.399, 13.831], [1.397, 2.615, 11.714]]}, "run_times": ["melt and quench of 2 cells with the learned potential PET-MAD, 64 runs (162 atoms): 2,129 to 5,358 s each on 4 vCPUs (AMD EPYC, Intel Xeon).", "r²SCAN relaxation, 128 runs (162 atoms): 332 to 5,263 s each on 16 vCPUs (AMD EPYC, Intel Xeon).", "HSE06 single point, 4 runs (162 atoms): 456 to 1,578 s each on 16 vCPUs (AMD EPYC, Intel Xeon)."]}